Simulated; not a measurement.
{"formula": "LiTiCoSn", "space_group": "F-43m", "property": "refractive index and optical absorption", "method": {"name": "r²SCAN by independent particles, moved to HSE06's gap, without excitons, local fields, phonons or spin–orbit coupling", "program": "dft", "known_error": "In our tests on 54 crystals with direct gaps over 1.2 eV, it missed the refractive index measured below the gap by 3% on average, while Abbe numbers were about a quarter too high, and absorption near the edge was often only half the measured."}, "notes": ["The onsets share the error of HSE06's gap. In our tests on eight compounds of Cr, Fe, Co or Ni without moments, HSE06's gap was always wider than the measured one, by 0.5 to 2.3 eV, about as much as it lay above plain r²SCAN's.", "Coordinates of k are in the reciprocal axes of the conventional cell.", "The remaining notes are on the crystal's structure and ground state.", "r²SCAN puts the magnetic metals Cr, Fe and Co too low in energy beside many of their compounds, so one that has been made can seem unstable, most of all where that element is among its competing phases.", "In an intermetallic compound, boride, carbide or silicide of a transition metal, the gap in r²SCAN can be too wide as well as too narrow."], "caution": "Some of these results are doubtful; see the notes after them.", "structure": {"cell": {"a": 6.065}, "sites": [["Li", "4a", 0, 0, 0], ["Ti", "4c", 0.25, 0.25, 0.25], ["Co", "4b", 0.5, 0.5, 0.5], ["Sn", "4d", 0.75, 0.75, 0.75]], "relaxed_in": "r²SCAN", "starting_structure": "a calculated one from the Open Quantum Materials Database"}, "values": {"refractive_index_at_long_wavelengths": 4.4, "electronic_permittivity": 19.4, "refractive_index_at_589_nm": 8.65, "abbe_number": null, "onset_of_direct_absorption_at_1_per_μm_eV": 2.0, "onset_above_band_gap_eV": 0.49, "onset_of_direct_absorption_at_10_per_μm_eV": 2.0, "direct_absorption_at_589_nm_per_μm": 98, "efficiency_of_an_ideal_solar_cell_0.5_μm_thick_by_direct_absorption_percent": 16.1}, "ground_state": {"method": "r²SCAN", "program": "dft", "energy_above_hull_meV_per_atom": 25, "magnetic_order": "none"}, "notes_on_the_results": {"notes": ["Every transition is moved up by 0.37 eV, which makes the least direct gap 2.00 eV, as in HSE06. The band gap in HSE06 is 1.52 eV, and without phonons nothing is absorbed between the two.", "The transition across r²SCAN's least direct gap, at a point near k = (0.33, 0.33, 0), is weak: its Kane energy 2|p|²/m is 0.87 eV, as a mean over polarisations. The first transition at that point whose mean Kane energy is 1 eV or more lies 2.51 eV higher. But absorption is strong just above that gap, so the transition across the least direct gap doesn't describe the edge.", "Up to 9 eV, the mean ε₂, smoothed by 0.1 eV, has peaks of 49 at 2.2 eV, 13 at 5.5 eV and 8.6 at 7.8 eV.", "Light of 589 nm lies above the direct gap, so the index there is the real part of a complex one, which we haven't tested and which can change fast with the wavelength. The index doesn't rise from 656 nm to 486, where it is 6.68 and 4.45, so it has no Abbe number.", "Sunlight (AM1.5G) offers 28.5 mA/cm² above the band gap of 1.52 eV, of which a film 500 nm thick on a mirror, with no reflection at its front, absorbs 14.6 by direct transitions. With only the radiative loss of a perfect absorber with that gap, a film's efficiency would be 16.1%. With so indirect a gap a real film also absorbs with a phonon's help, as silicon does, and could be far more efficient."]}, "run_times": {"this_property": ["HSE06 single point with band energies (4 atoms, 7×7×7 k-mesh, bands at 4 k-points): 10 s on 16 vCPUs (AMD EPYC).", "r²SCAN single point with independent-particle optics (4 atoms, 7×7×7 k-mesh, 46 bands, k·p interpolation between the k-points): 15 s on 4 vCPUs (Intel Xeon).", "r²SCAN single point with independent-particle optics (4 atoms, 7×7×7 k-mesh, 1 k-point for the optics, 17 empty bands): 7 s on 4 vCPUs (Intel Xeon).", "Together these used 4.1 vCPU-minutes."]}}